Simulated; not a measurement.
{"formula": "Ba4Ta2O9", "space_group": "P6_3/m", "property": "pair of antisites", "of": {"defect": "Ba and Ta on each other's sites", "charge": 0}, "method": {"name": "r²SCAN supercell, relaxed in a fixed cell", "program": "dft", "known_error": "It wasn't checked against measurement; in seven tests a larger cell changed it by up to 0.34 eV, and may change it by more where the two atoms aren't neighbours or leave their sites."}, "notes": ["Only the neutral defect was calculated, though in a crystal with a gap a charged one may cost less.", "An element's sites are numbered in the order in which the structure lists them.", "The values leave out spin–orbit coupling.", "The remaining notes are on the crystal's structure and ground state.", "In a wide-gap oxide of Ti, V, Nb, Ta, Mo or W, the gap in r²SCAN is typically 0 to 15% below the measured edge of absorption, by our tests."], "values": {"energy_to_exchange_two_nearby_atoms_eV": null}, "structure": {"cell": {"a": 6.095, "c": 16.527}, "sites": [["Ba", "2a", 0, 0, 0.25], ["Ba", "2b", 0, 0, 0], ["Ba", "4f", "1/3", "2/3", 0.1336], ["Ta", "4f", "1/3", "2/3", 0.6596], ["O", "6h", 0.4738, 0.046, 0.25], ["O", "12i", 0.109, 0.3562, 0.6084]], "relaxed_in": "r²SCAN", "starting_structure": "a calculated one from the Materials Project"}, "ground_state": {"method": "r²SCAN", "program": "dft", "energy_above_hull_meV_per_atom": 0, "magnetic_order": "none"}, "notes_on_the_results": {"notes": ["Its energy isn't settled. It moves atoms over 5.0 Å away by up to 0.9 Å, so the whole supercell is changing its structure. In a supercell of 90 atoms that repeats every 10.6 Å, the calculation gave 4.09 eV for the exchange of Ba3–Ta (3.55 Å). A lone swap's energy in this crystal may be very different, so nothing here counts as a value. A learned potential (PET-OMat) gave DFT its first guess."]}, "run_times": {"this_property": ["The learned potential PET-OMat, relaxations of a supercell with an antisite pair (90 atoms, 3 defect positions): 4.4 min on 16 vCPUs (AMD EPYC).", "r²SCAN relaxation in a fixed cell, 3 runs (90 atoms, 2×2×2 k-mesh): from 9.8 min (11 steps) to 30 min (20 steps) on 16 vCPUs (AMD EPYC), summing to 51 min.", "r²SCAN single point, 5 runs (90 atoms): from 2.4 min (18 k-points) to 3.4 min (2×2×2 k-mesh, spin-polarised) on 16 vCPUs, summing to 15 min.", "r²SCAN single point, 2 runs (30 atoms): 12 s (24 k-points) and 15 s (54 k-points) on 4 vCPUs (AMD EPYC).", "Together these used 19 vCPU-hours.", "Its runs, timed or not, include those on the perfect crystal."]}}